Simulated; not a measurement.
{"formula": "Ti4Co3Ir", "space_group": "R-3m", "property": "magnetocrystalline anisotropy and orbital moments", "method": {"name": "r²SCAN with spin–orbit coupling, in the projected form, by second variation, summed by tetrahedra", "program": "dft", "known_error": "On 20 ferromagnetic metals in our tests, given their measured structures and orders, it had the measured easy direction for 16 and the anisotropy constant within a factor of two for 10, but another order can reverse its sign. r²SCAN has no unique form for spins that can tilt. On 60 random magnets with small cells, in the DFT code but with smearing, older PAW data and coarser k-meshes, the spin–orbit part in its multicollinear form, which we trust less, differed from the projected form's by a median of 21%, and had the other sign for 6. In the projected form, second variation came within 10% of self-consistent runs for 56 of the 58 of those that had both."}, "notes": ["The anisotropy field is 2K/M, the magnetic hardness is √(K/μ₀M²), and the bound on the energy product is for a coercivity as large as that field.", "With so heavy an element, second variation can be a third off a self-consistent result.", "The anisotropy is for 0 K, and includes the dipolar energy. We haven't tested the orbital moments against measurements.", "An element's sites are numbered as they come in the structure.", "The remaining notes are on the crystal's structure and ground state.", "r²SCAN can give a metal moments that are too large, or that the real one lacks, and can choose the wrong order."], "structure": {"cell": {"a": 4.272, "c": 20.971}, "sites": [["Ti", "6c", 0, 0, 0.1226], ["Ti", "6c", 0, 0, 0.3726], ["Co", "3a", 0, 0, 0], ["Co", "6c", 0, 0, 0.2499], ["Ir", "3b", 0, 0, 0.5]], "relaxed_in": "r²SCAN", "starting_structure": "a calculated one from the Alexandria database"}, "values": {"anisotropy_constant_MJ_per_m3": 0.2, "anisotropy_energy_meV_per_magnetic_atom": 0.047, "easy_axis": "c", "direction_is_clear_of_the_k_point_error": true, "anisotropy_field_T": 1.4, "magnetic_hardness_parameter": 1.36, "bound_on_the_energy_product_kJ_per_m3": 28, "spin_magnetisation_T": 0.37, "orbital_moments_μB": {"spins along c": {"Ti1": -0.032, "Ti2": -0.014, "Co1": 0.044, "Co2": 0.042, "Ir": 0.019}, "spins along a": {"Ti1": -0.02, "Ti2": -0.025, "Co1": 0.047, "Co2": 0.041, "Ir": 0.019}}}, "ground_state": {"method": "r²SCAN", "program": "dft", "energy_above_hull_meV_per_atom": 0, "magnetic_order": "ferromagnetic"}, "notes_on_the_results": {"notes": ["Spin–orbit coupling is added to the collinear state by second variation. In r²SCAN the spin moments within atomic spheres are Ti1 −0.08, Ti2 −0.17, Co1 1.52, Co2 1.52, Ir 0.16 μB.", "The easy axis is c. Spins at right angles to it, along a, cost 0.047 meV per magnetic atom more, so K = 0.204 MJ/m³, to within about 0.066 from the k-points and how they are summed.", "In meV per magnetic atom, the energy along a less that along c is made of +0.0341 from spin–orbit coupling in second variation with smearing, +0.0130 from removing the smearing and −0.0002 from the dipolar fields between the atoms (without a sample's shape). Half the change in each element's spin–orbit energy is Ti −0.0030, Co −0.0193, Ir +0.0408. That splits what two elements cause together equally between them, and would add up to the first part if second order were exact. Here the shares add up to +0.0186, which is far from it, so they are at best a rough guide to which element causes the anisotropy.", "Orbital moments are means over a site's atoms, projected on orthogonalised (Löwdin) atomic orbitals, in second variation, and positive where parallel to the atom's spin.", "The dipolar part is summed over the spin density of the run without spin–orbit coupling. It leaves out each atom's field on itself, taking an atom to be all the points that lie nearest to it.", "In its projected form, r²SCAN sees the spin density only along the direction that is being tested, so a tilt of the spins away from that direction has no exchange field.", "The finest k-mesh has 10,584 points. The directions' energies are summed on it by tetrahedra, which have no smearing but converge more slowly with the k-mesh. The density, the spin and orbital moments and the elements' shares have a Gaussian smearing of 0.1 eV. The PAW data and the cutoff, of 627 eV, are the defaults of the DFT code."]}, "run_times": {"this_property": ["r²SCAN single point (8 atoms, 392 k-points, spin-polarised): 28 s on 4 vCPUs (Intel Xeon).", "NumPy and SciPy, dipolar sum over the spin density: 5 s on 4 vCPUs (Intel Xeon).", "r²SCAN single point with force-theorem magnetic anisotropy, continued from the converged state, 3 runs (8 atoms, 392 k-points, spin-polarised): from 69 s to 8.9 min (10,584-point k-mesh for the non-self-consistent bands) on 4 vCPUs (Intel Xeon), summing to 14 min.", "Together these used 59 vCPU-minutes."]}}